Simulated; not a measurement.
{"formula": "Hf2ZrCo2Si3", "space_group": "Cmcm", "property": "orbital make-up of the electronic states", "method": {"name": "r²SCAN, with Löwdin's projections of the states", "program": "our DFT code", "known_error": "In our tests on 61 crystals, our DFT code and VASP agreed within 0.05 eV on a centre and 1 point on a share nine times in ten, but another choice of orbitals often changes a share by 10 to 60% of itself, and typically moves a centre by 0.1 eV, or by 0.3 for an early metal's d and 0.7 for a metal's p."}, "notes": ["Our DFT code projects the states on free atoms' orbitals, made orthogonal by Löwdin's method, and our own script averages over energy, so counts and shares are approximate.", "A shell's centre is the mean energy of the middle 80% of its filled states, over all its element's atoms, and its marks are the means around their 10% and 90% points. Its count includes its share of the bonds, so a formally empty shell has one too.", "Energies are from the Fermi level, and states are counted down to −12 eV, or −17 for Hf 5d, Zr 4d and Si 3p. A shell may have gaps between its marks, so its centre is a mean and needn't be a level. Weight in a distant band can pull a mark far out, and the centre too.", "Densities of states are of both spins, and are converged to about 5%, except beside narrow peaks and in dips. Those at the Fermi level are averaged over about 0.1 eV, so beside a steep edge they take in its tail.", "The rest of the states lies in shells that aren't named, such as most elements' outer s, or in no orbital, as between the atoms. Most metals' empty p shells aren't projected on, so their neighbours' counts and shares take in part of that weight.", "These states are calculated without spin–orbit coupling, which would split Hf 5d.", "The remaining notes are on the crystal's structure and ground state.", "r²SCAN puts the magnetic metals Cr, Fe and Co too low in energy beside many of their compounds, so one that has been made can seem unstable, most of all where that element is among its competing phases.", "r²SCAN can give a metal moments that are too large, or that the real one lacks, and can choose the wrong order."], "values": {"filled_shells": {"Hf 5d": {"electrons_per_atom": 3.2, "centre_eV": -2.66, "lower_mark_eV": -7.1, "upper_mark_eV": -0.4}, "Zr 4d": {"electrons_per_atom": 3.2, "centre_eV": -2.02, "lower_mark_eV": -5.9, "upper_mark_eV": -0.3}, "Co 3d": {"electrons_per_atom": 8.0, "centre_eV": -2.1, "lower_mark_eV": -3.9, "upper_mark_eV": -0.7}, "Si 3p": {"electrons_per_atom": 3.0, "centre_eV": -3.61, "lower_mark_eV": -6.5, "upper_mark_eV": -1.4}}, "states_at_the_fermi_level_per_eV_per_atom": 0.52, "mean_states_per_eV_per_atom_in_ranges_from_the_fermi_level": {"−1.5 to 0 eV": 0.83, "−0.3 to 0 eV": 0.64, "0 to 0.3 eV": 0.52, "0 to 1.5 eV": 0.46}, "shares_at_the_fermi_level_percent": {"Co 3d": 37, "Hf 5d": 27, "Zr 4d": 21, "Si 3p": 8, "the rest": 6}, "states_at_the_fermi_level_per_eV_per_atom_of_its_element": {"Hf 5d": 0.57, "Zr 4d": 0.89, "Co 3d": 0.78, "Si 3p": 0.12}}, "structure": {"cell": {"a": 3.823, "b": 9.909, "c": 12.83}, "sites": [["Hf", "8f", 0, 0.0771, 0.1156], ["Zr", "4c", 0, 0.3665, 0.25], ["Co", "8f", 0, 0.2207, 0.5795], ["Si", "4c", 0, 0.666, 0.25], ["Si", "8f", 0, 0.3895, 0.0423]], "relaxed_in": "r²SCAN", "starting_structure": "a calculated one, made by putting other elements into a structure from the Materials Project or the Crystallography Open Database and relaxing it with the learned potential PET-OMat"}, "ground_state": {"method": "r²SCAN", "program": "our DFT code", "energy_above_hull_meV_per_atom": 19, "magnetic_order": "ferromagnetic"}, "notes_on_the_results": {"notes": ["Within 1.5 eV of the Fermi level the density of states, per eV and atom and averaged over about 0.1 eV, is highest (1.35) at the lower end of that range. Within 1.5 eV of the Fermi level it is lowest (0.39) at +0.85 eV."]}, "run_times": {"this_property": ["Our DFT code, r²SCAN single point with density of states (16 atoms, 300 k-points, 1,620-point k-mesh for the density of states, spin-polarised): 2.7 min on 16 vCPUs (AMD EPYC)."]}}